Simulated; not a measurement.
{"formula": "Rh5Ir4Cu", "space_group": "P4/mmm", "property": "plasma frequency and Fermi velocity", "method": {"name": "r²SCAN", "program": "The DFT code and BoltzTraP2 26.3.1", "known_error": "In our tests on 28 metals, its plasma frequencies missed the measured ones by 13% in the median and were mostly too high, most of all in the magnets Fe and FeSn, at 1.7 and 2.6 times the measured."}, "notes": ["BoltzTraP2 interpolated the bands from 2500 irreducible k-points. The sums over the Fermi surface are at 300 K, without spin–orbit coupling. The plasma frequency is Drude's, unscreened. All electrons are taken to have one mean free path λ, which isn't calculated. Correlations that make electrons heavier are left out."], "structure": {"cell": {"a": 2.7, "c": 18.821}, "sites": [["Rh", "1a", 0, 0, 0], ["Rh", "2g", 0, 0, 0.2037], ["Rh", "2g", 0, 0, 0.4042], ["Ir", "2h", 0.5, 0.5, 0.1014], ["Ir", "2h", 0.5, 0.5, 0.3059], ["Cu", "1d", 0.5, 0.5, 0.5]], "relaxed_in": "r²SCAN", "starting_structure": "a calculated one from the Alexandria database"}, "values": {"plasma_frequency_eV": 6.96, "rms_fermi_velocity_1e5_m_per_s": 4.94, "resistivity_times_mean_free_path_1e-16_ohm_m2": 5.43, "lowest_plasma_frequency_eV": 5.2, "highest_plasma_frequency_eV": 7.69, "resistivity_times_mean_free_path_along_best_axis_1e-16_ohm_m2": 4.47, "resistivity_times_mean_free_path_along_worst_axis_1e-16_ohm_m2": 9.48}, "ground_state": {"method": "r²SCAN", "program": "dft", "energy_above_hull_meV_per_atom": 23, "magnetic_order": "none"}, "notes_on_the_results": {"notes": ["The plasma frequency is 7.69 eV in the ab plane and 5.20 along c, with a root mean square of 6.96. On their own k-mesh, these sums have 1.04 states per eV and atom at the Fermi level.", "The resistivity times λ is 4.47 × 10⁻¹⁶ Ω m² in the ab plane and 9.48 along c, with a harmonic mean of 5.43."]}, "run_times": {"this_property": ["r²SCAN single point with band energies (10 atoms, 400 k-points, bands at 77 k-points): 46 s on 4 vCPUs (Intel Xeon).", "r²SCAN single point with band energies, 12 runs (10 atoms, 400 k-points): from 8 s (bands at 180 k-points) to 77 s (bands at 625 k-points) on 16 vCPUs, summing to 4.4 min.", "BoltzTraP2, band interpolation and Boltzmann transport, 5 runs (10 atoms, 23 bands): from 11 s (180 irreducible k-points) to 59 s (2,500 irreducible k-points) on 4 vCPUs (Intel Xeon), summing to 2.0 min.", "Together these used 82 vCPU-minutes."]}}